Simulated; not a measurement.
{"material": "amorphous Zr₅₅Ti₄₅ oxide", "nominal_atomic_percent": {"O": 66.67, "Ti": 15.0, "Zr": 18.33}, "how_its_cells_were_made": "The learned potential PET-MAD-S 1.6 cooled 6 melts of about 100 atoms (starting temperature 3600 to 4000 K) at 79 to 88 K/ps, with its pressure corrected to DFT's, to 45% of their starting temperature, and then to 300 K in a few ps. VASP, in r²SCAN+rVV10 without spin, then relaxed each glass's atoms and volume at 0 K. Springs kept the hot anions from pairing. So fast a quench leaves more disorder than a real glass has, and the composition may really crystallise or unmix.", "cells": 6, "density": {"method": "The volume that VASP's r²SCAN+rVV10 gave after the learned potential's quench.", "known_error": "It was 4% from the measured density (root mean square) in 45 oxide glasses and dense films.", "g_per_cm3": 4.86}, "thermal_conductivity": {"method": "Calculated by the harmonic theory of Allen and Feldman, in r²SCAN+rVV10 without spin, by our plane-wave PAW DFT code. That relaxed each cell's atoms again at its volume, to 0.003 eV/Å, and found its force constants by perturbation theory, at 500 eV and Γ. They were interpolated to 4×4×4 wavevectors, with the long-ranged forces of the Born charges. A mode's diffusivity sums its couplings to the others by the heat flux, and we gave that sum's delta function a Gaussian's standard deviation of 1.2 meV, which is four spacings of the lower half of the modes. The modes have Bose–Einstein statistics, and the structure is frozen at every temperature. Anharmonicity, the long free paths of sound waves, any electrons' heat and a film's interfaces are left out.", "known_error": "It usually reads low, and it failed its check on films. For about 55 bulk oxide glasses at room temperature, it gave a median 0.8 of the measured value, and 0.65 to 1.1 for eight in ten. About a quarter of those were measured as diffusivities, which we multiplied by our own heat capacities. For 19 oxide and nitride films the median was 0.8 too, but that range was 0.5 to 1.6, and it predicted the changes between one laboratory's films no better than assuming none. In–Zn and In–Ga–Zn oxides read 0.45 to 0.75, and no oxide of Hf or Zr could be checked. Other temperatures are nearly unchecked, and the cold values can be much lower still, as Si₃N₄'s was at 100 K.", "numerical_tests": "In tests on three to fourteen oxide cells each, other k-points, a higher cutoff or HSE06 moved the value at 300 K by under 2%. Twice the atoms moved Al₂O₃'s by 2%, and SiO₂'s by −1 ± 8%. VASP's force constants, with our own sum, agreed within 3% in two cells.", "cautions": ["Some of these results are doubtful; see the notes after them."], "at_300_k_w_per_m_k": 1.09, "its_standard_error_over_the_cells": 0.01, "by_cell_at_300_k_w_per_m_k": {"1": 1.08, "2": 1.07, "3": 1.11, "4": 1.06, "5": 1.14, "6": 1.07}, "thermal_diffusivity_at_300_k_mm2_per_s": 0.42, "by_temperature_w_per_m_k": {"100 K": 0.496, "150 K": 0.724, "200 K": 0.889, "250 K": 1.01, "300 K": 1.09, "400 K": 1.19, "500 K": 1.25, "600 K": 1.29}, "notes_on_the_results": {"cautions": ["In cells 3, 4 and 5, some interpolated modes away from Γ are imaginary, and are left out."]}}, "minimum_thermal_conductivity": {"method": "Cahill and Pohl's formula, for comparison, with the speeds of sound from Voigt's averages of VASP's r²SCAN+rVV10 elastic constants. For those a learned potential proposed how the ions follow a strain.", "known_error": "For about 75 oxides and nitrides, the value at 300 K was a median 1.0 times the measured one, and 0.7 to 1.6 for eight in ten. Such cells' Young's moduli average about a fifth under the measured ones, so the speeds are probably a tenth low.", "longitudinal_and_transverse_speeds_km_per_s": [6.05, 3.16], "at_300_k_w_per_m_k": 1.1, "at_high_temperature_w_per_m_k": 1.3}, "thermodynamics": {"method": "Our harmonic sums over the same r²SCAN+rVV10 modes of our DFT code, at constant volume.", "known_error": "They weren't checked against measurements. They leave out anharmonicity, expansion, the glass transition and the configurational entropy.", "heat_capacity_j_per_g_k": {"100 K": 0.194, "150 K": 0.314, "200 K": 0.41, "250 K": 0.482, "300 K": 0.534, "400 K": 0.601, "500 K": 0.639, "600 K": 0.661}, "vibrational_entropy_at_300_k_j_per_k_and_mole_of_atoms": 17.7, "zero_point_energy_mev_per_atom": 71.7}, "vibrations": {"method": "Our sums over the same harmonic r²SCAN+rVV10 modes and Allen–Feldman diffusivities of our DFT code, with the cells pooled. A participation ratio is 1 where all atoms share a mode's energy equally.", "known_error": "They weren't checked against measurements. In four cells of various glasses, VASP's wavenumbers agreed within about 5 cm⁻¹ (root mean square). So small a cell describes the lowest band poorly, and overstates a localised mode's participation ratio.", "columns": ["per cent of the modes", "their mean diffusivity in mm²/s", "per cent of the conductivity at 300 K", "their mean participation ratio at Γ", "per cent of the infrared intensity at Γ, by the Born charges of every cell"], "by_wavenumber_per_cm": {"0 to 50": [0.9, 1.407, 4.2, 0.2, 0.2], "50 to 100": [4.4, 0.717, 10.1, 0.28, 0.7], "100 to 150": [7.4, 0.545, 12.6, 0.33, 1.4], "150 to 200": [8.7, 0.477, 12.6, 0.38, 3.3], "200 to 250": [8.9, 0.448, 11.6, 0.44, 5.9], "250 to 300": [9.0, 0.407, 10.2, 0.46, 10.2], "300 to 350": [8.5, 0.373, 8.3, 0.47, 12.3], "350 to 400": [8.0, 0.345, 6.9, 0.45, 12.1], "400 to 450": [7.8, 0.334, 6.0, 0.43, 13.1], "450 to 500": [7.5, 0.309, 4.9, 0.41, 11.8], "500 to 550": [6.6, 0.285, 3.7, 0.35, 9.6], "550 to 600": [5.7, 0.279, 2.8, 0.34, 6.6], "600 to 650": [4.3, 0.28, 1.9, 0.31, 4.4], "650 to 700": [2.8, 0.31, 1.2, 0.33, 2.6], "700 to 750": [3.5, 0.33, 1.5, 0.3, 2.2], "750 to 800": [3.2, 0.268, 1.0, 0.24, 1.6], "800 to 850": [1.8, 0.21, 0.4, 0.14, 0.9], "850 to 900": [0.7, 0.156, 0.1, 0.07, 0.9], "900 to 950": [0.2, 0.084, 0.0, 0.03, 0.3]}}, "dielectric_response": {"method": "Perturbation theory in r²SCAN+rVV10 by our DFT code, on a shifted 2×2×2 mesh, with the ions' part from the harmonic modes at Γ. One soft mode can dominate that part in a cell, so these are medians over every cell.", "known_error": "These weren't themselves checked against measurements. In 356 oxide cells both constants were a median 2% above those of a method in VASP, whose static constant erred by about 25% against measured oxides. That one was 1.6 to 1.8 times too high for five of nine films with much La or Zr, and only 0.4 to 0.6 of the four highest measured constants, those of Nb₂O₅, SrTa₂O₆, LaLuO₃ and a bismuth borate.", "electronic_dielectric_constant": 5.14, "static_dielectric_constant": 26.6, "mean_born_charges_e": {"O": -2.59, "Ti": 4.98, "Zr": 5.36}}, "run_times": ["r²SCAN+rVV10 relaxation, perturbation theory with a field and Allen–Feldman sums in our DFT code, 6 runs (99 to 102 atoms): 405 to 854 s each on 16 vCPUs (AMD EPYC, Intel Xeon)."]}